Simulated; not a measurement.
{"formula": "BaGe7N10", "space_group": "Pc", "property": "effective masses", "method": {"name": "r²SCAN without spin–orbit coupling or phonons, as the bare bands' conductivity masses, averaged over each edge's carriers at 300 K", "program": "The DFT code and BoltzTraP2 26.3.1", "known_error": "We have no test on bands as narrow as its holes', whose masses depend strongly on the functional, and whose real carriers often hop as small polarons, while in our tests the electrons' masses of 12 semiconductors were 8% off HSE06's."}, "notes": ["A carrier's mass is the harmonic mean over directions.", "The distance to the next band is the least at one k-point, among the states within 0.1 eV of the edge.", "Coordinates of k are in the reciprocal axes of the conventional cell.", "The remaining notes are on the crystal's structure and ground state.", "The gap in r²SCAN is typically 20 to 30% too narrow, by our tests."], "values": {"electron_mass_mₑ": 0.3, "electron_masses_by_direction_mₑ": {"at 2° from [101]": 0.27, "at 22° from a": 0.28, "along b": 0.34}, "electron_density_of_states_mass_mₑ": 0.29, "effective_density_of_conduction_states_at_300_K_per_cm3": 3.9e+18, "conduction_bottom_at": "Γ", "distance_to_the_next_conduction_band_eV": 1.12, "hole_mass_mₑ": 3.6, "hole_masses_by_direction_mₑ": {"at 3° from the normal to the bc plane": 2.2, "along b": 3.4, "at 3° from c": 12}, "hole_density_of_states_mass_mₑ": 4.1, "effective_density_of_valence_states_at_300_K_per_cm3": 2.1e+20, "valence_top_at": "zone-boundary point k = (0.5, 0.5, 0)", "distance_to_the_next_valence_band_eV": 0.0}, "structure": {"cell": {"a": 7.249, "b": 7.067, "c": 10.167, "beta": 106.08}, "sites": [["Ba", "2a", 0.0003, 0.0757, 0], ["Ge", "2a", 0.1081, 0.3751, 0.3584], ["Ge", "2a", 0.2908, 0.362, 0.6745], ["Ge", "2a", 0.4154, 0.031, 0.3413], ["Ge", "2a", 0.4735, 0.37, 0.9805], ["Ge", "2a", 0.609, 0.0294, 0.6525], ["Ge", "2a", 0.6627, 0.3805, 0.2844], ["Ge", "2a", 0.849, 0.3922, 0.5951], ["N", "2a", 0.07, 0.3876, 0.5349], ["N", "2a", 0.1936, 0.1448, 0.332], ["N", "2a", 0.25, 0.4097, 0.844], ["N", "2a", 0.3866, 0.1245, 0.6882], ["N", "2a", 0.4596, 0.4621, 0.145], ["N", "2a", 0.5186, 0.1159, 0.9954], ["N", "2a", 0.6434, 0.1266, 0.3077], ["N", "2a", 0.6751, 0.498, 0.9444], ["N", "2a", 0.821, 0.158, 0.6555], ["N", "2a", 0.8787, 0.4156, 0.2258]], "relaxed_in": "r²SCAN", "starting_structure": "a calculated one from the Materials Project"}, "ground_state": {"method": "r²SCAN", "program": "dft", "energy_above_hull_meV_per_atom": 29, "magnetic_order": "none"}, "run_times": {"this_property": ["r²SCAN single point with band energies, 6 runs (36 atoms, 24 k-points): from 27 s (bands at 33 k-points) to 3.7 min (bands at 320 k-points) on 16 vCPUs, summing to 13 min.", "BoltzTraP2, band interpolation and Boltzmann transport (36 atoms, 7 bands, 584 irreducible k-points): 16 s on 4 vCPUs (AMD EPYC).", "Together these used 3.4 vCPU-hours."]}}